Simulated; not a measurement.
{"formula": "VSe2", "space_group": "P6_3/mmc", "property": "effective masses", "method": {"name": "r²SCAN+rVV10 without spin–orbit coupling or phonons, as the bare bands' conductivity masses, averaged over each edge's carriers at 300 K", "program": "The DFT code and BoltzTraP2 26.3.1", "known_error": "We have no test on magnets, whose masses depend strongly on the functional."}, "notes": ["A carrier's mass is the harmonic mean over directions.", "The distance to the next band is the least at one k-point, among the states within 0.1 eV of the edge.", "The moments are held in their order, which a real crystal may have lost at 300 K. Another order, even of nearly the same energy, can halve or double a heavy mass.", "The remaining notes are on the crystal's structure and ground state.", "Without a U, the gap in r²SCAN+rVV10 of a compound with moments on an open d shell can be several times too narrow.", "r²SCAN+rVV10 can choose the wrong magnetic order, or give one to a crystal that really has none."], "caution": "Some of these results are doubtful; see the notes after them.", "values": {"electron_mass_mₑ": 1.3, "electron_masses_by_direction_mₑ": {"in the ab plane": 0.86, "along c": 48}, "electron_density_of_states_mass_mₑ": 3.8, "effective_density_of_conduction_states_at_300_K_per_cm3": 1.9e+20, "conduction_bottom_at": "K", "distance_to_the_next_conduction_band_of_its_spin_eV": 0.3, "hole_mass_mₑ": 1.8, "hole_masses_by_direction_mₑ": {"in the ab plane": 1.9, "along c": 1.7}, "hole_density_of_states_mass_mₑ": 1.8, "effective_density_of_valence_states_at_300_K_per_cm3": 6.3e+19, "valence_top_at": "A", "distance_to_the_next_valence_band_of_its_spin_eV": 0.39}, "structure": {"cell": {"a": 3.338, "c": 12.753}, "sites": [["V", "2b", 0, 0, 0.25], ["Se", "4f", "1/3", "2/3", 0.1261]], "relaxed_in": "r²SCAN+rVV10", "starting_structure": "a calculated one from the Open Quantum Materials Database"}, "ground_state": {"method": "r²SCAN+rVV10", "program": "dft", "energy_above_hull_meV_per_atom": 6, "magnetic_order": "antiferromagnetic"}, "notes_on_the_results": {"notes": ["The gap of these bands, 0.31 eV, is well under HSE06's, 0.66, but HSE06 can overstate the gaps of such compounds, so either may be the nearer.", "The real crystal may be a metal, without these band edges."]}, "run_times": {"this_property": ["r²SCAN+rVV10 single point with band energies, 2 runs (6 atoms, 363 k-points, spin-polarised): 17 s (bands at 1 k-point) and 25 s (bands at 57 k-points) on 4 vCPUs (AMD EPYC).", "r²SCAN+rVV10 single point with band energies, 4 runs (6 atoms, 363 k-points, spin-polarised): from 9 s (bands at 109 k-points) to 24 s (bands at 320 k-points) on 16 vCPUs (AMD EPYC), summing to 74 s.", "BoltzTraP2, band interpolation and Boltzmann transport (6 atoms, 8 bands, 324 irreducible k-points): 8 s on 4 vCPUs (AMD EPYC).", "Together these used 23 vCPU-minutes."]}}